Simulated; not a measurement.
{"formula": "CaZn2Sb2", "space_group": "P-3m1", "property": "Bader charges", "method": {"name": "r²SCAN+rVV10, with Bader's analysis of the density", "program": "our DFT code", "known_error": "In our tests on over 100 crystals, our DFT code's and VASP's mean charges of an element differed by 0.01 e in the median, and by about 0.3 e at most, in perchlorates, where our DFT code's match a calculation with all the electrons."}, "notes": ["A Bader charge is not an oxidation state: in a salt it's usually smaller, and in an alloy it also counts how the atoms share the space.", "Our own script averages the atoms' charges, and gives any maximum of the density on a bond between two like atoms of a non-metal or metalloid to those atoms.", "The values leave out spin–orbit coupling.", "The remaining notes are on the crystal's structure and ground state.", "With spin–orbit coupling a gap in r²SCAN+rVV10 is usually too narrow, so it needn't be nearer the real one than the gap without."], "caution": "The crystal's structure or ground state is in some doubt; see the notes after the results.", "values": {"mean_charges_e": {"Ca": 1.42, "Zn": 0.38, "Sb": -1.09}, "mean_basin_volumes_Å3": {"Ca": 14.9, "Zn": 17.3, "Sb": 38.0}}, "structure": {"cell": {"a": 4.42, "c": 7.414}, "sites": [["Ca", "1a", 0, 0, 0], ["Zn", "2d", "1/3", "2/3", 0.3683], ["Sb", "2d", "1/3", "2/3", 0.7421]], "relaxed_in": "r²SCAN+rVV10", "starting_structure": "a measured one from the Crystallography Open Database"}, "ground_state": {"method": "r²SCAN+rVV10", "program": "our DFT code", "energy_above_hull_meV_per_atom": 0, "magnetic_order": "none"}, "notes_on_the_results": {"notes": ["The remaining notes are on the crystal's structure and ground state.", "In r²SCAN+rVV10, a gap as narrow as this crystal's is often half the real one, or less."]}, "run_times": {"this_property": ["Our DFT code, r²SCAN+rVV10 single point with Bader charges (5 atoms, 375 k-points): 10 s on 4 vCPUs (AMD EPYC)."]}}